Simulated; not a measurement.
{"step": "Ni(CH2CHCH2)2* + H* → Ni(CH2CHCH2)* + CH3CHCH2*", "face": "NiAl(110)", "about": "Part of a network of reactions for the thermal atomic layer deposition of NiAl on itself. The slab was cut from the crystal at rev-vdW-DF2's lattice (a = 2.881 Å), and is 6.2 Å thick, with its lowest 50% of atoms held and Al and Ni outermost. In rev-vdW-DF2 it had the lowest surface energy of 8 endings of 5 low-index faces that aren't polar, each in its smallest cell, at chemical potentials midway between those of the film's equilibria with its two neighbouring solids. In rev-vdW-DF2's tests of this slab with Cl, CO and an adatom, a finer k-mesh than the energies' moved an energy of adsorption by up to 0.02 eV (1.2%), a wider cell (where the site was the same) by 0.01 eV (1.1%), and more held layers by 0.04 eV (2.9%), where the percentages are of those energies' mean size.", "method": "Plane-wave PAW DFT in our DFT code. rev-vdW-DF2 made the structures and vibrations, from starts that learned potentials proposed, and r²SCAN+rVV10, optB88-vdW and RPBE are single points on those structures. optB88-vdW is close kin to rev-vdW-DF2, so their agreement shows little, and RPBE has no dispersion, so it binds large fragments too weakly. A star marks what is adsorbed. Each fragment is alone in its cell on a clean face, where a film that grows is crowded and rough. Energies are electronic, with no zero-point energy unless they say so. The slab is Al32Ni32, with its lowest 32 atoms held, in a cell of 0.94 nm² by 25 Å, with a dipole correction. Its k-mesh is 2×2 shifted for structures and 3×3 for energies, which are extrapolated from a Gaussian smearing of 0.2 eV. Each energy had a search for lower electronic states. rev-vdW-DF2's also tested for a magnet, and the other methods have spin only where it found one. Wavenumbers are with the slab held still, so by the reduced mass the stretch of a bond to one of its atoms is too low, by up to about half where that atom is much the lighter. Reactants and products are each at their lowest found, and apart, from runs that aren't among those timed here. For a metal complex that any cycle doses, a whole silane, H2, O2, O3 and N2O, that is only among the forms in which it lands from the gas. Atoms count as bonded within 1.22 times the sum of their covalent radii plus 0.1 Å, and hollows of different stacking aren't told apart.", "search": "The learned potential PET-MAD began 64 scans, and refined the lowest. Another learned potential climbed from 32 copies of the lowest tops. DFT tried 4 of the lowest paths, and a lower one may exist. Moves between sites and conformers are taken to be faster than the step. One calculator jumped between all these structures, which is the likely cause of any warning on its trajectory's energy.", "known_errors": ["Against 15 barriers of small molecules on Ru, Rh, Ir and NiAl, derived from measurements (three are those of functionals that match molecular beams, one of them RPBE), the mean absolute error was 0.41 eV (46% of the mean size) in rev-vdW-DF2, 0.50 (55%) in r²SCAN+rVV10, 0.35 (39%) in optB88-vdW and 0.16 (18%) in RPBE. On average rev-vdW-DF2 put the 7 from the gas 0.56 eV (77%) too low, the 5 splittings on the surface 0.29 eV (31%) too low and the 3 recombinations 0.28 eV (22%) too high. In rev-vdW-DF2, 29 differences between them of over 0.2 eV (0.87 on average) were 58% off, and 86% had the right sign. So rev-vdW-DF2 missed our pass mark (0.2 eV and 25%, with differences under 50% off and 85% right in sign). RPBE met it. Trends between faces are barely tested. No measured case had a halogen, a precursor or a large ligand, or was on Mo or a silicide.", "In all 26 whole reactions that were checked against tabulated enthalpies (of metal halides, carbonyls and RuO₄), all four methods put the way from the gaseous precursor to the film too far uphill, by a mean 1.6 to 1.9 eV a molecule (47% to 57% of the mean size). Their spread doesn't show this error, and how it's shared among the steps is unknown.", "A random 162 steps were searched again on PET-MAD alone, about three times as hard and from another seed. In rev-vdW-DF2 its top was over 0.1 eV lower (about 14% of a typical barrier) in 24, and that much higher in 11. Only 10 of the lower ones were converged saddles that lead to the products, and those were at most 0.5 eV lower.", "As a test of the program alone, VASP made r²SCAN+rVV10 single points on the same structures for 1099 steps of smaller fragments without spin. Its barriers differed from our DFT code's by a mean 0.004 eV (0.6% of their mean size), and by at most 0.03."], "outcome": "The top is a saddle that was converged on DFT's forces, with a negative curvature along its mode. DFT relaxations from its two sides gave the structures before and after it. Those could stop at 0.05 eV/Å, so either may be a shelf and no true minimum.", "top_above_the_reactants_eV": {"rev-vdW-DF2": 0.64, "r²SCAN+rVV10": 0.76, "optB88-vdW": 0.6, "RPBE": 0.49, "range": "0.27 eV, 43% of their mean size (0.16 eV without RPBE)"}, "reaction_energy_eV": {"rev-vdW-DF2": -0.62, "r²SCAN+rVV10": -0.55, "optB88-vdW": -0.67, "RPBE": -1.04, "range": "0.49 eV, 68% of their mean size (0.12 eV without RPBE)", "signs": "agree"}, "rates": {"about": "By transition-state theory, at kT/h over the highest in free energy of the top and the two sides, with no tunnelling, diffusion or count of equivalent paths. Where two fragments meet, a constant is per site, and is to be multiplied by both coverages. The adsorbate's atoms vibrate harmonically on a rigid slab, with imaginary modes and those under 50 cm⁻¹ raised to that, which understates the entropy of what is loosely bound.", "°C": [200, 300, 400], "forward": {"rev-vdW-DF2_zero_point_change_to_the_top_eV": 0.0, "rev-vdW-DF2_prefactor_over_the_top_at_300_°C_per_s": "1.1e+14", "log10_rate_constant_per_s": {"rev-vdW-DF2": [7.1, 8.4, 9.3], "r²SCAN+rVV10": [5.8, 7.3, 8.4], "optB88-vdW": [7.6, 8.8, 9.6], "RPBE": [8.6, 9.6, 10.4], "range": [2.8, 2.3, 2.0], "range_without_RPBE": [1.8, 1.5, 1.2]}}, "backward": {"rev-vdW-DF2_zero_point_change_to_the_top_eV": -0.16, "rev-vdW-DF2_prefactor_over_the_top_at_300_°C_per_s": "1.3e+12", "log10_rate_constant_per_s": {"rev-vdW-DF2": [0.4, 2.5, 4.0], "r²SCAN+rVV10": [-0.1, 2.1, 3.6], "optB88-vdW": [0.3, 2.4, 3.9], "RPBE": [-2.5, 0.1, 1.9], "range": [2.9, 2.4, 2.1], "range_without_RPBE": [0.5, 0.4, 0.4]}}}, "in_rev-vdW-DF2": {"apart": {"Ni(CH2CHCH2)2*": "Ni to 2 Al and 2 Ni; C to 1 Al (×2)", "H*": "H to 1 Al and 2 Ni", "Ni(CH2CHCH2)*": "Ni to 2 Al and 2 Ni", "CH3CHCH2*": "C to 1 Ni (×2)"}, "along_the_path": {"before": {"eV_against_the_top_on_the_structures_mesh": -0.43, "parting_Ni1–C2_Å": 2.12, "forming_C2–H18_Å": 2.44, "bonded": "Ni to 2 Al and 1 Ni; C to 1 Al and 1 Ni; H to 1 Ni"}, "top": {"eV_against_the_top_on_the_structures_mesh": 0.0, "parting_Ni1–C2_Å": 2.34, "forming_C2–H18_Å": 1.5, "bonded": "Ni to 2 Al and 1 Ni; C to 1 Ni; H to 1 Ni"}, "after": {"eV_against_the_top_on_the_structures_mesh": -0.93, "parting_Ni1–C2_Å": 4.0, "forming_C2–H18_Å": 1.1, "bonded": "Ni to 2 Al and 1 Ni; C to 1 Ni (×2)"}}, "at_the_top": {"bonds_to_the_slab_Å": {"Ni1–Al(s)": [2.37, 2.39], "Ni1–Ni(s)": [2.55], "C7–Ni(s)": [2.21], "H18–Ni(s)": [1.82]}, "own_bonds_Å": {"Ni1–C2": 2.34, "C2–C5": 1.42, "C5–C7": 1.42, "Ni1–C10": 2.1, "Ni1–C13": 2.01, "C10–C13": 1.43, "Ni1–C15": 2.24, "C13–C15": 1.4, "Ni1–H18": 1.63}, "bader_charge_e": -0.86, "bader_charges_e": {"Ni1": -0.33, "C2": -0.1, "C5": -0.04, "C7": -0.16, "C10": -0.17, "C13": -0.09, "C15": -0.14}, "work_function_eV": {"clean": 4.89, "with_it": 4.04}, "d_band_centre_of_the_bonded_atoms_when_clean_eV": -1.53, "largest_move_of_a_slab_atom_Å": 0.25, "wavenumbers_cm-1": "821i 50 64 75 84 110 118 146 161 178 208 219 273 330 387 398 451 494 570 666 682 719 815 827 858 871 886 908 960 972 986 988 1039 1189 1208 1209 1218 1362 1371 1431 1435 1450 1476 1482 2965 2975 2986 3024 3026 3042 3073 3090 3104 3120", "structure_Å": "Ni1 0.00 0.00 1.79; C2 -1.07 1.71 2.98; H3 -2.01 2.25 2.77; H4 -1.17 1.03 3.82; C5 0.12 2.48 2.85; H6 1.05 2.06 3.24; C7 0.17 3.74 2.22; H8 -0.75 4.33 2.32; H9 1.07 4.33 2.40; C10 1.74 -0.72 2.71; H11 2.50 0.00 2.99; H12 2.13 -1.61 2.20; C13 0.57 -0.86 3.51; H14 0.43 -0.17 4.35; C15 -0.48 -1.72 3.15; H16 -0.29 -2.60 2.54; H17 -1.42 -1.71 3.71; H18 -1.34 0.94 1.71; Al(s) 1.14 1.02 -0.01; Al(s) -0.61 -1.46 0.00; Ni(s) -1.44 0.90 -0.11; Ni(s) 0.29 3.42 0.04"}}, "run_times": ["a search for a fragment's poses with the learned potential PET-MAD (81 atoms): 449 s on 16 vCPUs (AMD EPYC).", "a search for a step's saddles with the learned potential PET-MAD (82 atoms): 2,934 s on 16 vCPUs (AMD EPYC).", "rev-vdW-DF2 search for a saddle and its ends in our DFT code, with the learned potential PET-MAD choosing the steps, 2 runs (82 atoms): 497 to 2,605 s each on 16 vCPUs (AMD EPYC).", "rev-vdW-DF2 relaxation of a slab in our DFT code (64 atoms): 23 s on 16 vCPUs (AMD EPYC).", "rev-vdW-DF2 single point on a slab in our DFT code, with a search for lower electronic states, 3 runs (64 to 82 atoms): 12 to 251 s each on 16 vCPUs (AMD EPYC).", "r²SCAN+rVV10 single point on a slab in our DFT code, with a search for lower electronic states, 2 runs (64 to 82 atoms): 68 to 175 s each on 16 vCPUs (AMD EPYC).", "optB88-vdW single point on a slab in our DFT code, with a search for lower electronic states, 2 runs (64 to 82 atoms): 25 to 56 s each on 16 vCPUs (AMD EPYC).", "RPBE single point on a slab in our DFT code, with a search for lower electronic states, 2 runs (64 to 82 atoms): 17 to 36 s each on 16 vCPUs (AMD EPYC).", "searches for saddles and their ends with a learned potential, and not DFT (82 atoms): 21 s on one shared H100.", "rev-vdW-DF2 force constants of an adsorbate by finite differences in our DFT code, 3 runs (82 atoms): 436 to 526 s each on 16 vCPUs (AMD EPYC)."]}